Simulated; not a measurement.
{"formula": "Sr2PbI6", "space_group": "C2/m", "property": "spin–orbit splittings at the band edges", "method": {"name": "r²SCAN with spin–orbit coupling", "program": "dft", "known_error": "In our tests on 11 semiconductors with no atom heavier than tellurium, r²SCAN's split-off energies were typically 5% under the measured ones (in Carrier and Wei, arXiv:cond-mat/0403409), while its gaps are usually too narrow, and its spin splittings have had only one test against measurement (Sakano et al., arXiv:1205.3005)."}, "notes": ["The bands, and so the gap, were made self-consistent with spin–orbit coupling, with no atom moved.", "The crystal has an inversion, which with time reversal keeps every level twofold, so no band's spins are split.", "Coordinates of k are in the reciprocal axes of the conventional cell.", "The remaining notes are on the crystal's structure and ground state.", "Without spin–orbit coupling, the gap in r²SCAN+rVV10 of a halide of Tl or Pb is typically about 10% too narrow.", "With spin–orbit coupling a gap in r²SCAN+rVV10 is usually too narrow, so it needn't be nearer the real one than the gap without."], "structure": {"cell": {"a": 19.457, "b": 4.696, "c": 8.848, "beta": 97.9}, "sites": [["Sr", "4i", 0.3339, 0, 0.6708], ["Pb", "2a", 0, 0, 0], ["I", "4i", 0.1676, 0, 0.0717], ["I", "4i", 0.1642, 0, 0.5865], ["I", "4i", 0.5036, 0, 0.7472]], "relaxed_in": "r²SCAN+rVV10", "starting_structure": "a calculated one from the Alexandria database"}, "values": {"r²SCAN_gap_without_the_coupling_eV": 3.27, "r²SCAN_gap_with_the_coupling_eV": 2.59, "valence_top_at": "near k = (0.98, 0.19, −0.5)", "conduction_bottom_at": "zone-boundary point k = (1, 0, −0.5)", "valence_spin_splitting_meV": 0, "valence_spin_splitting_coefficient_α_eV_Å": 0, "conduction_spin_splitting_meV": 0, "conduction_spin_splitting_coefficient_α_eV_Å": 0}, "ground_state": {"method": "r²SCAN+rVV10", "program": "dft", "energy_above_hull_meV_per_atom": 10, "magnetic_order": "none"}, "notes_on_the_results": {"notes": ["Without the coupling, the conduction edge at the zone-boundary point k = (1, 0, −0.5) has three levels within 883 meV. With it, the second pair of levels there lies 1.37 eV higher than the first, and the third 1.74 eV higher. The closest fit to one threefold level has a split-off energy of 1.35 eV. That doesn't count as a value, since levels so far apart may be unrelated, and fit by chance.", "Without the coupling, the valence edge isn't a threefold level that lies clear of the other bands, so it gets no split-off energy."]}, "run_times": {"this_property": ["r²SCAN single point, 2 runs (9 atoms): 17 s (25 k-points) and 31 s (135 k-points) on 4 vCPUs (Intel Xeon).", "r²SCAN single point with band energies (9 atoms, 25 k-points, bands at 80 k-points): 22 s on 16 vCPUs (Intel Xeon).", "r²SCAN single point with band energies, 2 runs (9 atoms, 25 k-points): 16 s (bands at 17 k-points) and 48 s (bands at 47 k-points) on 4 vCPUs (Intel Xeon).", "r²SCAN+SOC single point with band energies (9 atoms, 25 k-points, with a search for the band edges over many further k-points): 17 s on 16 vCPUs (Intel Xeon).", "Together these used 18 vCPU-minutes."]}}